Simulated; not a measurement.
{"molecule": "Ta(NtBu)(NH2)", "what": "How amido(tert-butylimido)tantalum ionises, takes up an electron and breaks into ions, in the gas", "formula": "C4H11N2Ta", "ligands": {"NtBu": "tert-butylimido", "NH2": "amido"}, "about": "Each species is calculated as one molecule in vacuum, in its lowest form found. Molecules are chosen to fill series, and some have never been made.", "series": ["The ions of Ta(NtBu)X, in the gas", "The ions of Ta(NtBu)(NH2)ₙ, in the gas", "Ions by the loss of NtBu from Ta(NtBu)X, in the gas", "Ions by the loss of NtBu from Ta(NtBu)(NH2)ₙ, in the gas", "Ions by the loss of X from Ta(NtBu)X, in the gas", "Ions by the loss of NH2 from Ta(NtBu)(NH2)ₙ, in the gas"], "method": {"program": "PySCF 2.15.1, with density fitting. Our own code converges most of its orbitals, by direct minimisation, moves the atoms, and does some of its sums in a faster order.", "structures": "Relaxed in ωB97X-D3(BJ) and def2-TZVP (def2-SVP on C and H past 12 atoms), with core potentials beyond Kr, and with diffuse s and p functions for an anion. Differences of its forces gave the harmonic vibrations. Hirshfeld's charges and spins rest on spherical, spin-restricted Hartree–Fock atoms in their ground configurations, with fractional fillings.", "search": "A neutral's shapes, conformers and spins were searched with the learned potential OrbMol-v2, and then with DFT. Each ion was relaxed in its likely spins, first in def2-SVP, from the neutral's structure, from forms that the potential proposed and, with up to 8 atoms, from stretched and bent ones. It's the lowest form that any start reached, even if its bonds changed. Other isomers weren't searched for, and may lie lower.", "energies": "Differences of single points on those structures, with all electrons and scalar relativity (X2C), in x2c-TZVPPall with diffuse s, p and d functions (on H, x2c-TZVPall with a diffuse s). Each electronic state is the lowest found in ωB97X-D3(BJ), and the other methods start from it. Open shells are unrestricted, and so is a singlet where that was found to lower it. The main method is ωB97M-V, whose VV10 term is added after convergence, and B2GP-PLYP is a double hybrid. Each species has the spin that is lowest in ωB97M-V, unless all three other functionals put another lower. PBE0, and r²SCAN more so, tend to spread a hole or an extra electron too widely, which makes such ions too stable. An anion counts only if it holds its electron, in ωB97M-V and at its own structure, since the energy of one that doesn't depends on the basis.", "CCSD(T)": "On BHandHLYP's determinant of the same state, in x2c-QZVPPall with diffuse s to f functions (on H, x2c-TZVPPall with diffuse s and p). The empty orbitals are cut to the natural ones with fillings over about 10⁻⁴, and MP2 adds the rest. The valence is correlated, with the outer core of groups 1 to 12 and the filled d shell of groups 13 and 14. It isn't extrapolated to a complete basis.", "shared_terms": "Every method's value includes the same spin–orbit shift, from two-component X2C with Boettger's screening, in a split-valence basis, with 30% exact and 70% non-collinear Slater exchange, whose spin part is scaled where a transition metal's spin would otherwise change. In tests that scaling itself lowered a state by up to 0.14 eV (2% of an ionisation energy), and which states had it isn't recorded. The shift can also miss much of a degenerate level's lowering, which matters most in small radicals of heavy metals. Adiabatic values and thresholds are for 0 K, with the same unscaled zero-point energies. Vertical ones have none. An affinity is positive where the anion lies below the neutral.", "neutrals_whose_search_was_refined_in_PBE0-D3(BJ)_in_dft": ["NH2"]}, "checks_against_measurements": ["On 24 measured vertical ionisation energies of transition metals' compounds (d⁰ and d¹⁰ halides and oxides, metallocenes and two carbonyls), ωB97M-V is off by a mean of 0.22 eV (2.3%), which passes the limit of 5% that was set beforehand, as do its trends. It had no case like this one, so this counts as unchecked.", "On 23 measured adiabatic ionisation energies of transition metals' compounds (small oxides, carbonyls, Cp compounds and three monofluorides), ωB97M-V is off by a mean of 0.22 eV (2.9%), which passes the limit of 5% that was set beforehand, as do its trends. It had no case like this one, so this counts as unchecked.", "On 36 measured adiabatic electron affinities of transition metals' compounds (mostly oxides and carbonyls, with only two halides), ωB97M-V is off by a mean of 0.20 eV (9.8%), which passes the limit of 12% that was set beforehand, as do its trends. It had no case like this one, so this counts as unchecked.", "On 14 measured vertical detachment energies (two thirds of them of metal halides' closed-shell anions), ωB97M-V is off by a mean of 0.13 eV (2.7%), but that is too few to judge. It gave no value for 1 more. Its mean signed error is -2.0%, and its largest is 0.22 eV. Its differences between related molecules are 17% off, and 5 of the 5 that are clearly not zero have the right sign. The other methods' mean errors are PBE0-D3(BJ) 11.1% on 14, r²SCAN-D4 15.0% on 14, B2GP-PLYP-D3(BJ) 5.4% on 14, CCSD(T) 1.2% on 14.", "On 16 measured thresholds of dissociative ionisation (of halomethanes, three hydrides and three carbonyls), ωB97M-V is off by a mean of 0.25 eV (2.1%), which passes the limit of 3% that was set beforehand, as do its trends. It had no case like this one, so this counts as unchecked.", "Vertical affinities and the other thresholds have no check of their own."], "check_of_the_search": "120 of these molecules, of up to 25 atoms, were drawn at random and calculated again from other starts, with twice the search. Of 63 main-group ones, 59 kept their ionisation energies and adiabatic affinity within 0.05 eV (about 0.5% of an ionisation energy), and in 1 a value changed by over 0.2 eV or only one search found the ion. Of 57 with a transition metal, 54 kept their ionisation energies and adiabatic affinity within 0.05 eV (about 0.5% of an ionisation energy), and in none a value changed by over 0.2 eV or only one search found the ion.", "check_in_a_second_code": "Psi4 1.11 repeated ωB97M-V's single points for 56 small molecules drawn at random, from its own first guess and with no search for the electronic state. Of 99 adiabatic ionisation energies and affinities, 88 agree within 0.02 eV (about 0.2% of an ionisation energy, or 1% of an affinity), and 9 differ by over 0.1 eV. In 8 of those Psi4's total energies are the higher, as they would be if it stopped in a higher state. The median difference is 0.3 meV. ", "doubts": ["Some of these results are doubtful; see the notes after them."], "ionisation": {"vertical_ionisation_energy": {"eV": {"ωB97M-V": 6.48, "PBE0-D3(BJ)": 6.27, "r²SCAN-D4": 6.2, "B2GP-PLYP-D3(BJ)": 6.2, "CCSD(T)": 6.49}, "agreement": "They agree on its sign, and span 0.29 eV (4% of ωB97M-V's).", "of_which_eV": {"spin–orbit": 0.09}}, "adiabatic_ionisation_energy": {"eV": {"ωB97M-V": 6.39, "PBE0-D3(BJ)": 6.16, "r²SCAN-D4": 6.11, "B2GP-PLYP-D3(BJ)": 6.11, "CCSD(T)": 6.43}, "agreement": "They agree on its sign, and span 0.32 eV (5% of ωB97M-V's).", "of_which_eV": {"zero-point": 0.05, "spin–orbit": 0.08}}, "the_ion's_relaxation_from_the_neutral's_structure_in_ωB97M-V_eV": -0.13, "the_orbital_that_is_emptied_in_ωB97M-V": {"percent_on": {"Ta 6s": 57, "Ta 5d": 33, "beyond the free atoms' filled and partly filled shells": 6}, "rms_radius_Å": 1.8, "note": "One of the two states is a broken-symmetry singlet, which can make this orbital too local.", "without_that_electron_it_is_a": "doublet"}}, "attachment": {"vertical_electron_affinity": {"eV": {"ωB97M-V": 0.48, "PBE0-D3(BJ)": 0.5, "r²SCAN-D4": 0.52, "B2GP-PLYP-D3(BJ)": 0.49, "CCSD(T)": 0.49}, "agreement": "They agree on its sign, and span 0.04 eV (8% of ωB97M-V's).", "of_which_eV": {"spin–orbit": 0.1}}, "adiabatic_electron_affinity": {"eV": {"ωB97M-V": 0.82, "PBE0-D3(BJ)": 0.7, "r²SCAN-D4": 0.72, "B2GP-PLYP-D3(BJ)": 0.77, "CCSD(T)": 0.76}, "agreement": "They agree on its sign, and span 0.12 eV (15% of ωB97M-V's).", "of_which_eV": {"zero-point": 0.07, "spin–orbit": 0.06}}, "anion's_vertical_detachment_energy": {"eV": {"ωB97M-V": 1.21, "PBE0-D3(BJ)": 1.14, "r²SCAN-D4": 1.13, "B2GP-PLYP-D3(BJ)": 1.19, "CCSD(T)": 1.26}, "agreement": "They agree on its sign, and span 0.13 eV (11% of ωB97M-V's).", "of_which_eV": {"spin–orbit": 0.14}}, "the_ion's_relaxation_from_the_neutral's_structure_in_ωB97M-V_eV": -0.3, "the_extra_electron's_orbital_in_the_relaxed_anion_in_ωB97M-V": {"percent_on": {"Ta 5d": 80, "Ta 6s": 10, "beyond the free atoms' filled and partly filled shells": 5}, "rms_radius_Å": 1.6, "note": "One of the two states is a broken-symmetry singlet, which can make this orbital too local.", "without_that_electron_it_is_a": "singlet"}}, "breaking": {"a_threshold_is": "The least energy that an electron has to bring, for two parts at rest in their lowest forms. An ion can appear later than that, since no barrier or rate of breaking is calculated, and attachment happens only at the molecule's resonances, which aren't calculated either. A negative threshold means that the step gives out energy. To break a bond into neutrals or an ion pair, an electron usually has to excite the molecule first, which can take several eV more than the energy given. Only the breaks that are listed were calculated, and another, such as one within a ligand or the loss of H2 or HX, may need less.", "breaks": [{"parts": [{"species": "Ta(NH2)", "name": "amidotantalum", "spins": {"Ta(NH2)": "triplet", "Ta(NH2)⁺": "quartet", "Ta(NH2)⁻": "quartet"}, "in_ωB97M-V_eV": {"adiabatic ionisation energy": 7.0, "adiabatic electron affinity": 0.16}}, {"species": "NtBu", "name": "tert-butylnitrene", "spins": {"NtBu": "triplet", "NtBu⁺": "doublet", "NtBu⁻": "doublet"}, "in_ωB97M-V_eV": {"adiabatic ionisation energy, to NtBu⁺ (rearranged)": 6.0, "adiabatic electron affinity": 0.28}, "notes": ["NtBu⁺ has 1 stretched or broken C–C bond (2.60 Å) and 1 new C–N contact at a bonding distance (1.42 Å)."]}], "thresholds": [{"bond dissociation energy at 0 K": "Ta(NtBu)(NH2) → Ta(NH2) + NtBu", "eV": {"ωB97M-V": 5.73, "PBE0-D3(BJ)": 5.8, "r²SCAN-D4": 5.76, "B2GP-PLYP-D3(BJ)": 6.16, "CCSD(T)": 6.11}, "agreement": "They agree on its sign, and span 0.43 eV (8% of ωB97M-V's).", "of_which_eV": {"zero-point": -0.12, "spin–orbit": -0.18}}, {"dissociative ionisation": "e⁻ + Ta(NtBu)(NH2) → Ta(NH2)⁺ + NtBu + 2 e⁻", "eV": {"ωB97M-V": 12.73, "PBE0-D3(BJ)": 12.56, "r²SCAN-D4": 12.54, "B2GP-PLYP-D3(BJ)": 13.04, "CCSD(T)": 13.11}, "agreement": "They agree on its sign, and span 0.57 eV (4% of ωB97M-V's).", "of_which_eV": {"zero-point": -0.12, "spin–orbit": 0.03}, "dissociation_energy_of_Ta(NtBu)(NH2)⁺_into_these_in_ωB97M-V_eV": 6.34}, {"dissociative ionisation": "e⁻ + Ta(NtBu)(NH2) → Ta(NH2) + NtBu⁺ (rearranged) + 2 e⁻", "eV": {"ωB97M-V": 11.73, "PBE0-D3(BJ)": 11.72, "r²SCAN-D4": 11.66, "B2GP-PLYP-D3(BJ)": 12.16, "CCSD(T)": 12.26}, "agreement": "They agree on its sign, and span 0.60 eV (5% of ωB97M-V's).", "of_which_eV": {"zero-point": -0.12, "spin–orbit": -0.18}, "dissociation_energy_of_Ta(NtBu)(NH2)⁺_into_these_in_ωB97M-V_eV": 5.34}, {"dissociative attachment": "e⁻ + Ta(NtBu)(NH2) → Ta(NH2)⁻ + NtBu", "eV": {"ωB97M-V": 5.56, "PBE0-D3(BJ)": 5.51, "r²SCAN-D4": 5.54, "B2GP-PLYP-D3(BJ)": 6.03, "CCSD(T)": 5.82}, "agreement": "They agree on its sign, and span 0.52 eV (9% of ωB97M-V's).", "of_which_eV": {"zero-point": -0.15, "spin–orbit": 0.08}, "dissociation_energy_of_Ta(NtBu)(NH2)⁻_into_these_in_ωB97M-V_eV": 6.38}, {"dissociative attachment": "e⁻ + Ta(NtBu)(NH2) → Ta(NH2) + NtBu⁻", "eV": {"ωB97M-V": 5.45, "PBE0-D3(BJ)": 5.6, "r²SCAN-D4": 5.47, "B2GP-PLYP-D3(BJ)": 5.92, "CCSD(T)": 5.79}, "agreement": "They agree on its sign, and span 0.47 eV (9% of ωB97M-V's).", "of_which_eV": {"zero-point": -0.2, "spin–orbit": -0.18}, "dissociation_energy_of_Ta(NtBu)(NH2)⁻_into_these_in_ωB97M-V_eV": 6.27}, {"ion pair": "e⁻ + Ta(NtBu)(NH2) → Ta(NH2)⁻ + NtBu⁺ (rearranged) + e⁻", "eV": {"ωB97M-V": 11.57, "PBE0-D3(BJ)": 11.44, "r²SCAN-D4": 11.44, "B2GP-PLYP-D3(BJ)": 12.03, "CCSD(T)": 11.96}, "agreement": "They agree on its sign, and span 0.59 eV (5% of ωB97M-V's).", "of_which_eV": {"zero-point": -0.15, "spin–orbit": 0.08}}]}, {"parts": [{"species": "Ta(NtBu)", "name": "(tert-butylimido)tantalum", "spins": {"Ta(NtBu)": "doublet", "Ta(NtBu)⁺": "singlet", "Ta(NtBu)⁻": "triplet"}, "in_ωB97M-V_eV": {"adiabatic ionisation energy": 6.89, "adiabatic electron affinity": 0.41}}, {"species": "NH2", "name": "amino radical", "spins": {"NH2": "doublet", "NH2⁺": "triplet", "NH2⁻": "singlet"}, "in_ωB97M-V_eV": {"adiabatic ionisation energy": 11.11, "adiabatic electron affinity": 0.67}}], "thresholds": [{"bond dissociation energy at 0 K": "Ta(NtBu)(NH2) → Ta(NtBu) + NH2", "eV": {"ωB97M-V": 4.07, "PBE0-D3(BJ)": 4.1, "r²SCAN-D4": 4.16, "B2GP-PLYP-D3(BJ)": 4.02, "CCSD(T)": 4.1}, "agreement": "They agree on its sign, and span 0.14 eV (3% of ωB97M-V's).", "of_which_eV": {"zero-point": -0.15, "spin–orbit": -0.09}}, {"dissociative ionisation": "e⁻ + Ta(NtBu)(NH2) → Ta(NtBu)⁺ + NH2 + 2 e⁻", "eV": {"ωB97M-V": 10.96, "PBE0-D3(BJ)": 10.84, "r²SCAN-D4": 10.8, "B2GP-PLYP-D3(BJ)": 10.79, "CCSD(T)": 11.06}, "agreement": "They agree on its sign, and span 0.27 eV (2% of ωB97M-V's).", "of_which_eV": {"zero-point": -0.14, "spin–orbit": 0.04}, "dissociation_energy_of_Ta(NtBu)(NH2)⁺_into_these_in_ωB97M-V_eV": 4.57}, {"dissociative ionisation": "e⁻ + Ta(NtBu)(NH2) → Ta(NtBu) + NH2⁺ + 2 e⁻", "eV": {"ωB97M-V": 15.18, "PBE0-D3(BJ)": 15.19, "r²SCAN-D4": 15.24, "B2GP-PLYP-D3(BJ)": 15.1, "CCSD(T)": 15.22}, "agreement": "They agree on its sign, and span 0.14 eV (1% of ωB97M-V's).", "of_which_eV": {"zero-point": -0.21, "spin–orbit": -0.09}, "dissociation_energy_of_Ta(NtBu)(NH2)⁺_into_these_in_ωB97M-V_eV": 8.79}, {"dissociative attachment": "e⁻ + Ta(NtBu)(NH2) → Ta(NtBu)⁻ + NH2", "eV": {"ωB97M-V": 3.66, "PBE0-D3(BJ)": 3.55, "r²SCAN-D4": 3.54, "B2GP-PLYP-D3(BJ)": 3.8, "CCSD(T)": 3.6}, "agreement": "They agree on its sign, and span 0.26 eV (7% of ωB97M-V's).", "of_which_eV": {"zero-point": -0.19, "spin–orbit": 0.06}, "dissociation_energy_of_Ta(NtBu)(NH2)⁻_into_these_in_ωB97M-V_eV": 4.48}, {"dissociative attachment": "e⁻ + Ta(NtBu)(NH2) → Ta(NtBu) + NH2⁻", "eV": {"ωB97M-V": 3.4, "PBE0-D3(BJ)": 3.56, "r²SCAN-D4": 3.63, "B2GP-PLYP-D3(BJ)": 3.38, "CCSD(T)": 3.37}, "agreement": "They agree on its sign, and span 0.26 eV (8% of ωB97M-V's).", "of_which_eV": {"zero-point": -0.16, "spin–orbit": -0.09}, "dissociation_energy_of_Ta(NtBu)(NH2)⁻_into_these_in_ωB97M-V_eV": 4.22}, {"ion pair": "e⁻ + Ta(NtBu)(NH2) → Ta(NtBu)⁺ + NH2⁻ + e⁻", "eV": {"ωB97M-V": 10.29, "PBE0-D3(BJ)": 10.3, "r²SCAN-D4": 10.26, "B2GP-PLYP-D3(BJ)": 10.15, "CCSD(T)": 10.34}, "agreement": "They agree on its sign, and span 0.19 eV (2% of ωB97M-V's).", "of_which_eV": {"zero-point": -0.15, "spin–orbit": 0.04}}]}], "notes": ["In ωB97M-V the lowest dissociative ionisation here is e⁻ + Ta(NtBu)(NH2) → Ta(NtBu)⁺ + NH2 + 2 e⁻, at 10.96 eV. It's the lowest in the other methods too.", "In ωB97M-V the lowest dissociative attachment here is e⁻ + Ta(NtBu)(NH2) → Ta(NtBu) + NH2⁻, at 3.40 eV. Another is lower in r²SCAN-D4."]}, "structures": [{"species": "Ta(NtBu)(NH2)", "spin": "singlet", "⟨S²⟩_in_ωB97M-V": 0.14, "spins_relaxed": ["singlet", "triplet"], "electronic_energies_of_other_low_spins_over_this_one_eV": {"triplet": {"ωB97M-V": 0.45, "PBE0-D3(BJ)": 0.29, "r²SCAN-D4": 0.23, "B2GP-PLYP-D3(BJ)": 0.38}}, "starts_relaxed": {"by the learned potential": 66, "by DFT": 6}, "in_ωB97X-D3(BJ)": {"parts": [{"part": "Ta", "count": 1, "Hirshfeld_charge_e": 0.33, "Hirshfeld_spin": 0.0}, {"part": "NtBu", "count": 1, "distances_Å": {"Ta–N": 1.739}, "Hirshfeld_charge_e": -0.24, "Hirshfeld_spin": 0.0}, {"part": "NH2", "count": 1, "distances_Å": {"Ta–N": 1.956}, "Hirshfeld_charge_e": -0.09, "Hirshfeld_spin": 0.0}], "angles_degrees": {"N–Ta–N": [108]}, "zero_point_energy_eV": 4.127, "atoms_Å": "Ta 0.000 0.000 0.000; C 3.237 -1.940 -0.584; C 2.681 -1.507 0.780; C 2.404 -2.735 1.658; C 3.664 -0.559 1.480; N 1.436 -0.803 0.563; H 2.519 -2.601 -1.096; H 3.416 -1.059 -1.220; H 4.188 -2.484 -0.466; H 1.682 -3.403 1.164; H 1.980 -2.425 2.625; H 3.334 -3.296 1.846; H 3.845 0.331 0.859; H 4.627 -1.064 1.663; H 3.253 -0.227 2.446; N 0.005 -0.059 -1.955; H 0.688 -0.468 -2.576; H -0.750 0.359 -2.492"}}, {"species": "Ta(NtBu)(NH2)⁺", "spin": "doublet", "⟨S²⟩_in_ωB97M-V": 0.76, "starts_relaxed": {"by the learned potential": 28, "by DFT": 3}, "in_ωB97X-D3(BJ)": {"parts": [{"part": "Ta", "count": 1, "Hirshfeld_charge_e": 0.95, "Hirshfeld_spin": 1.02}, {"part": "NtBu", "count": 1, "distances_Å": {"Ta–N": 1.712}, "Hirshfeld_charge_e": 0.01, "Hirshfeld_spin": -0.02}, {"part": "NH2", "count": 1, "distances_Å": {"Ta–N": 1.915}, "Hirshfeld_charge_e": 0.04, "Hirshfeld_spin": 0.0}], "angles_degrees": {"N–Ta–N": [100]}, "zero_point_energy_eV": 4.174, "atoms_Å": "Ta 0.000 0.000 0.000; C 3.213 -1.928 -0.698; C 2.686 -1.530 0.685; C 2.381 -2.765 1.540; C 3.657 -0.583 1.399; N 1.430 -0.809 0.482; H 2.497 -2.585 -1.217; H 3.403 -1.036 -1.317; H 4.161 -2.476 -0.593; H 1.660 -3.425 1.035; H 1.971 -2.473 2.519; H 3.307 -3.333 1.712; H 3.848 0.315 0.792; H 4.616 -1.095 1.567; H 3.257 -0.274 2.376; N 0.139 -0.185 -1.901; H 0.881 -0.647 -2.412; H -0.555 0.185 -2.549"}}, {"species": "Ta(NtBu)(NH2)⁻", "spin": "doublet", "⟨S²⟩_in_ωB97M-V": 0.76, "spins_relaxed": ["doublet", "quartet"], "starts_relaxed": {"by the learned potential": 56, "by DFT": 6}, "in_ωB97X-D3(BJ)": {"parts": [{"part": "Ta", "count": 1, "Hirshfeld_charge_e": -0.11, "Hirshfeld_spin": 1.01}, {"part": "NtBu", "count": 1, "distances_Å": {"Ta–N": 1.807}, "Hirshfeld_charge_e": -0.59, "Hirshfeld_spin": -0.01}, {"part": "NH2", "count": 1, "distances_Å": {"Ta–N": 2.05}, "Hirshfeld_charge_e": -0.3, "Hirshfeld_spin": 0.01}], "angles_degrees": {"N–Ta–N": [141]}, "zero_point_energy_eV": 4.053, "atoms_Å": "Ta 0.000 0.000 0.000; C 3.329 -1.821 -0.106; C 2.613 -1.408 1.195; C 2.333 -2.666 2.039; C 3.524 -0.456 1.992; N 1.378 -0.749 0.898; H 2.680 -2.495 -0.688; H 3.525 -0.928 -0.721; H 4.289 -2.334 0.093; H 1.677 -3.350 1.478; H 1.807 -2.380 2.964; H 3.265 -3.199 2.306; H 3.725 0.450 1.397; H 4.486 -0.932 2.258; H 3.012 -0.142 2.916; N -0.623 0.380 -1.916; H -0.221 0.181 -2.820; H -1.505 0.873 -2.056"}}], "notes_on_the_results": {"doubts": ["ωB97M-V is 0.53 eV from CCSD(T) for e⁻ + Ta(NtBu)(NH2) → Ta(NH2) + NtBu⁺ (rearranged) + 2 e⁻ (and over 0.35 eV for 3 more thresholds), so the main value is unsure.", "CCSD(T) is unsure, since its triples move it by 0.68 eV for e⁻ + Ta(NtBu)(NH2) → Ta(NH2)⁺ + NtBu + 2 e⁻.", "In the reference determinant of CCSD(T), Ta(NtBu)(NH2) is a mixture of spins (⟨S²⟩ is 0.45, against 0.00 for a pure singlet), which makes CCSD(T) and B2GP-PLYP-D3(BJ) less sure.", "In the reference determinant of B2GP-PLYP-D3(BJ), Ta(NH2) is a mixture of spins (⟨S²⟩ is 2.20, against 2.00 for a pure triplet), which makes B2GP-PLYP-D3(BJ) less sure.", "The doublet of Ta(NH2)⁺ lies too close to its quartet to be sure of its spin.", "The methods disagree on the spin of Ta(NtBu)⁺: the triplet is lower in PBE0-D3(BJ) and r²SCAN-D4, by up to 0.06 eV. The relaxed Ta(NtBu)⁺ is taken as the singlet in every method.", "In ωB97M-V, Ta(NtBu)⁺ is a mixture of spins (⟨S²⟩ is 0.63, against 0.00 for a pure singlet), and no energy is corrected for that.", "In the reference determinant of CCSD(T), Ta(NtBu)⁻ is a mixture of spins (⟨S²⟩ is 2.20, against 2.00 for a pure triplet), which makes CCSD(T) and B2GP-PLYP-D3(BJ) less sure.", "In ωB97M-V, Ta(NtBu)(NH2) at the anion's structure is a mixture of spins (⟨S²⟩ is 0.50, against 0.00 for a pure singlet), and no energy is corrected for that."]}, "run_times": ["search over shapes, conformers and spins, with the learned potential OrbMol-v2, 4 runs (4 to 18 atoms): 22 to 90 s each on 4 vCPUs (AMD EPYC).", "ωB97X-D3(BJ) relaxations of a neutral species, with its vibrations, and its single points in four functionals and with spin–orbit coupling, and its ions at that structure, its Hartree–Fock orbitals and its dipole in small fields, in PySCF, 2 runs (15 to 18 atoms): 1,740 to 2,580 s each on 8 vCPUs (AMD EPYC, Intel Xeon).", "CCSD(T) in a quadruple-zeta basis, in PySCF, 6 runs (18 atoms): 6,812 to 13,643 s each on 32 vCPUs (AMD EPYC, Intel Xeon).", "search over the ions' shapes, conformers and spins, with the learned potential OrbMol-v2, 5 runs (3 to 18 atoms): 13 to 147 s each on 4 vCPUs (AMD EPYC, Intel Xeon).", "ωB97X-D3(BJ) relaxations of a cation, with its vibrations, and its single points in four functionals and with spin–orbit coupling, in PySCF, 2 runs (15 to 18 atoms): 1,003 to 1,217 s each on 8 vCPUs (AMD EPYC).", "ωB97X-D3(BJ) relaxations of an anion, with its vibrations, and its single points in four functionals and with spin–orbit coupling, in PySCF, 2 runs (15 to 18 atoms): 1,563 to 2,030 s each on 8 vCPUs (AMD EPYC).", "ωB97X-D3(BJ) relaxations of a neutral species, with its vibrations, and its single points in four functionals and with spin–orbit coupling, and its ions at that structure, its Hartree–Fock orbitals and its dipole in small fields, in PySCF, 3 runs (3 to 14 atoms): 36 to 744 s each on 4 vCPUs (AMD EPYC).", "CCSD(T) in a quadruple-zeta basis, in PySCF, 6 runs (3 to 4 atoms): 9 to 300 s each on 4 vCPUs (AMD EPYC, Intel Xeon).", "ωB97X-D3(BJ) relaxations of a cation, with its vibrations, and its single points in four functionals and with spin–orbit coupling, in PySCF, 3 runs (3 to 14 atoms): 22 to 588 s each on 4 vCPUs (AMD EPYC, Intel Xeon).", "ωB97X-D3(BJ) relaxations of an anion, with its vibrations, and its single points in four functionals and with spin–orbit coupling, in PySCF, 3 runs (3 to 14 atoms): 26 to 656 s each on 4 vCPUs (AMD EPYC, Intel Xeon).", "CCSD(T) in a quadruple-zeta basis, in PySCF, 6 runs (14 atoms): 559 to 909 s each on 8 vCPUs (AMD EPYC, Intel Xeon).", "CCSD(T) in a quadruple-zeta basis, in PySCF, 6 runs (15 atoms): 2,338 to 6,624 s each on 16 vCPUs (AMD EPYC).", "a repeat of two charges' ωB97M-V single points, for the orbital between them, in PySCF, 3 runs (18 atoms): 396 to 485 s each on 8 vCPUs (AMD EPYC)."]}